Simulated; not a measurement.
{"series": "Guests put into the same voids of amorphous Ti₄₂C₁₇N₄₁, in which only the guest changes", "guest": "W", "host": "amorphous Ti₄₂C₁₇N₄₁", "what": "One extra W atom, put in turn into each cell's roomiest void and the roomiest that lies 4.5 Å or more from that, and the lowest way that was found out of the place in which it comes to rest. That can be the site of a host atom, which it has pushed away. These are single hops, often uphill or with neighbours moving too, and not a path across the film.", "method": "Plane-wave PAW DFT in our DFT code, in neutral cells at the host's own lattice, with a Gaussian smearing of 0.1 eV and no vibrational terms. r²SCAN relaxed the atoms to about 0.025 eV/Å, and ran climbing-image elastic bands to 0.06, at the one k-point (¼, ¼, ¼) and without the program's default test that a top has only one unstable direction. Its energies are single points with a search for lower electronic states, on a shifted 2×2×2 mesh, with a smooth cutoff centred on 510 eV, and are extrapolated to no smearing. PBEsol and RPBE have the same structures, scaled to the host's volume in that functional, with no relaxation or search of their own, so a very low barrier can come out negative. They start from r²SCAN's state, or for a foreign guest from V to Ni afresh, with a moment on it.", "search": "The learned potential PET-MAD-S 1.6 let the guest fall, up to six times, to any lower state that it found within 2 Å or behind a barrier under 0.3 eV. It then pulled it in up to 16 directions until it rested in a well 2 Å or more away, and relaxed up to six of those paths. r²SCAN ran up to four of the lowest. From r²SCAN's start, another learned potential then made bands to up to 32 points around the guest, and r²SCAN ran up to three of the lowest. Where r²SCAN met a lower start, both searches proposed again from there, for up to six rounds in all. r²SCAN's lowest band from the last start that moves the guest 1.8 Å or more is given, with any that ends in a well preferred.", "definitions": "The solution energy is the cell's with the guest, less the host's and that of an atom of the guest's element. Where the host relaxed to a lower state once the guest was taken out, that state is the reference (host_settled_by_eV). The barrier is the path's top over its start, and the top over the element is the sum of those two. Any settling of the glass along the path counts in its top and end. An element's reference is its crystal, relaxed in each functional: body-centred cubic W. A rate is (kT/h) exp(−barrier/kT), with that prefactor assumed, for a guest that is already at the start. It ignores the hop back, and so is no rate of diffusion. Neighbours lie within 0.45 Å of the sum of the two covalent radii. Charges and volumes are Bader's, and are null where the program warned of unstable basins at or beside the guest, and for Be, whose charges proved erratic. Moments are Hirshfeld's, and in a host that is otherwise no magnet a small one on the cell alone may be an artefact. atoms_near lists those within 3.6 Å of the guest, by their x, y and z from it in Å. band is at the one k-point, and gives each image's distance of the guest from its start in Å, and its energy in eV. Of the other bands, an unfinished one was usually stopped as too high, so its top is no saddle, and one to no well ends under 0.05 eV below its top. band's_warnings are the program's own codes. estimated_change_at_a_relaxed_volume_eV comes from the pressures and the bulk modulus, and isn't included in any value.", "lab_check": "This missed its check. It rests on three loose measurements of Cu's activation energy, with a mark of 25% on average. The last probably includes the energy of solution, and our mean top over the element is 58% under it. We found no value that we could use for amorphous Ta–N, Ta–Si–N, Ti–Si–N, W–N or a carbide. In 32 scored cases in metallic glasses the same barrier was on average 53% off, and too low in all. So these single hops' barriers and rates shouldn't be taken for those of long-range diffusion. No solution energy was checked.", "known_errors": "Sites differ, so in nitrides and carbides a case's mean solution energy has a standard error of about 0.24 eV (34% of its typical size), and its mean barrier one of 0.23 eV (18%). In other hosts those are 0.16 eV (26%) and 0.18 eV (16%). A missed path leaves a barrier too high, and a missed site leaves a solution energy too high and usually its barrier too low. A settling of the glass that no run exposed counts as binding, and leaves a solution energy too low. The later rounds of the search lowered the first round's top by over 0.1 eV in 161 of 791 voids. In 5% of hops the motion across the top is chiefly the host's, so the barrier of the guest's own step may differ. In 15 cases, a search twice as hard from another seed moved 90 solution energies by a mean of 0.24 eV (31% of their mean size): 22 down and 14 up by over 0.1 eV, and at worst by 2.0. It moved 88 barriers by a mean of 0.29 eV (22% of their mean size): 22 down and 24 up by over 0.1 eV, and at worst by 2.5. It moved those 15 cases' mean barriers by a mean of 0.16 eV (12% of their mean size). Going from the one k-point to the mesh moved 1309 barriers of voids and vacancies by a mean of 0.05 eV (5% of their mean size), and a 3×3×3 mesh then moved 16 voids' barriers by a mean of 0.02 eV (1% of their mean size). VASP's r²SCAN, on the same structures, differed from 23 barriers by a mean of 0.005 eV (0.5% of their mean size). The test of a top's order left 13 voids' barriers unchanged, 12 of them in metallic glasses. Three more, in trial cells of nitrides, gave no comparison, as the repeat found a lower start. No larger cell was tried.", "the_host": {"cells": "3 periodic cells with no surface, chosen from four or five for a low energy and no strong Bragg peak, though so small a cell can be partly ordered or demixed. Learned potentials quenched them from the melt (NEP89, under 1 GPa, at about 100 K/ps; PET-MAD-S 1.6 at about 800 K/ps), with springs to keep hot anions from pairing. The learned PET-MAD-S 1.6 annealed each briefly and kept whichever of 380 or more local disturbances, swaps of unlike atoms among them, lowered it, and r²SCAN relaxed it to about zero stress. Such a glass can still settle further, and a deposited film can be more porous, less pure or crystalline.", "atoms_in_a_cell": {"C": 20, "N": 50, "Ti": 50}, "in_r²SCAN_without_spin": {"density_g_cm3": 4.28, "one_cell's_rough_bulk_modulus_GPa": 150, "states_at_the_Fermi_level_per_eV_and_atom": 0.25, "mean_Bader_charges_e": {"C": -0.75, "N": -1.59, "Ti": 1.89}}}, "over_the_voids": {"solution_energy_eV": {"count": 6, "mean": {"PBEsol": 0.44}, "r²SCAN's_range": [0.12, 2.28], "r²SCAN's_standard_error": 0.33, "methods'_agreement_beyond_0.05_eV": {"on_each_member's_sign": {"agree": 4, "disagree": 2}, "on_each_pair's_order": {"agree": 13, "disagree": 2}}}, "barrier_eV": {"count": 6, "mean": {"r²SCAN": 1.29, "PBEsol": 1.25, "RPBE": 1.21}, "r²SCAN's_range": [0.72], "r²SCAN's_standard_error": 0.27, "methods'_agreement_beyond_0.05_eV": {"on_each_member's_sign": {"agree": 6, "disagree": 0}, "on_each_pair's_order": {"agree": 12, "disagree": 1, "too_close_to_tell": 2}}}, "top_over_the_element_eV": {"count": 6, "mean": {"r²SCAN": 2.35, "PBEsol": 1.69, "RPBE": 2.34}, "r²SCAN's_standard_error": 0.34, "methods'_agreement_beyond_0.05_eV": {"on_each_member's_sign": {"agree": 6, "disagree": 0}, "on_each_pair's_order": {"agree": 12, "disagree": 1, "too_close_to_tell": 2}}}}, "voids": [{"cell": 1, "doubts": ["Some of these results are doubtful; see the notes after them."], "solution_energy_eV": {"r²SCAN": 0.98, "PBEsol": 0.6}, "barrier_eV": {"r²SCAN": 0.95, "PBEsol": 0.91, "RPBE": 1.09}, "top_over_the_element_eV": {"r²SCAN": 1.93, "PBEsol": 1.51, "RPBE": 2.15}, "end_over_start_eV": {"r²SCAN": -0.02, "PBEsol": -0.19, "RPBE": 0.06}, "log10_of_the_hop's_rate_per_s": {"100 °C": {"r²SCAN": 0.1, "PBEsol": 0.5, "RPBE": -1.9, "spread": 2.4}, "400 °C": {"r²SCAN": 6.0, "PBEsol": 6.3, "RPBE": 5.0, "spread": 1.3}}, "host_settled_by_eV": {"r²SCAN": 0.76}, "in_r²SCAN": {"start's_distance_from_the_void_Å": 1.4, "at_the_start": {"neighbours": {"C": {"count": 2, "shortest_Å": 2.04, "mean_Å": 2.2}, "N": {"count": 4, "shortest_Å": 2.0, "mean_Å": 2.13}, "Ti": {"count": 7, "shortest_Å": 2.76, "mean_Å": 3.06}}, "charge_e": 1.58, "volume_Å³": 13.5, "moment_μB": 0.0, "atoms_near": "N -0.78 -1.82 0.23; C -1.61 0.86 -0.90; N 1.32 -1.00 1.35; N -0.70 1.25 1.62; N 1.80 0.72 -1.12; C -0.95 0.52 -2.10; Ti -1.88 -1.36 -1.49; Ti 0.95 -0.52 -2.57; Ti 1.12 -2.61 -0.08; Ti 1.17 0.53 2.55; Ti 2.90 -0.24 0.20; C -1.96 1.71 1.69; C -2.74 1.62 -0.60; C -0.42 1.16 -3.21; C 2.91 1.23 1.48; C -2.98 1.87 0.75; Ti -2.27 -2.53 1.19"}, "host_atoms_displaced_over_1_Å_at_the_start": {"Ti": 2}, "rise_in_the_cell's_pressure_on_insertion_GPa": 1.17, "estimated_change_at_a_relaxed_volume_eV": {"solution_energy": -0.02, "barrier": 0.02}, "at_the_top": {"neighbours": {"C": {"count": 3, "shortest_Å": 2.06, "mean_Å": 2.31}, "N": {"count": 4, "shortest_Å": 2.11, "mean_Å": 2.22}, "Ti": {"count": 7, "shortest_Å": 2.75, "mean_Å": 3.02}}, "charge_e": 1.65, "volume_Å³": 13.4, "moment_μB": 0.0, "atoms_near": "C -1.86 -0.67 -0.57; N 0.14 1.50 -1.48; N 1.69 -0.57 -1.24; N -1.22 0.12 1.85; C -1.16 -0.89 -1.76; N 1.07 1.97 0.85; C 1.96 -0.35 1.65; Ti 2.27 1.37 -0.71; Ti 2.20 -1.76 0.22; Ti -0.56 2.85 -0.23; Ti 0.46 -1.23 2.72; N 0.58 -2.65 1.46; Ti 0.48 -2.01 -2.34; C -2.60 0.24 1.84; Ti 1.19 0.60 -2.96; Ti -0.14 1.94 2.61; C -3.22 -0.31 -0.44; C -1.46 -0.48 -3.08"}, "moving_most_across_the_top": "Ti, 2.7 Å from the guest", "at_the_end": {"neighbours": {"C": {"count": 2, "shortest_Å": 2.2, "mean_Å": 2.26}, "N": {"count": 4, "shortest_Å": 2.07, "mean_Å": 2.11}, "Ti": {"count": 8, "shortest_Å": 2.79, "mean_Å": 3.1}}, "charge_e": 1.78, "volume_Å³": 12.7, "moment_μB": 0.0}, "jump_Å": 2.13, "neighbours_left_behind": 6, "other_atoms_that_moved_over_1_Å": ["Ti 1.3"], "band": [[0.0, 0.0], [0.1, 0.11], [0.5, 0.32], [0.9, 0.19], [1.1, 0.28], [1.4, 0.68], [1.8, 0.93], [1.9, 0.66], [2.1, 0.22], [2.1, -0.03]], "other_bands'_tops_eV": ["1.21 (unfinished)", "1.54 (unfinished)", "1.67 (unfinished)", "2.21 (unfinished)"], "moved_with_spin": false, "rise_in_the_cell's_pressure_from_start_to_top_GPa": -1.06}, "notes_on_the_results": {"doubts": ["The host settled by 0.8 eV around this guest, so its cell is no longer quite the one that other guests met."]}}, {"cell": 1, "solution_energy_eV": {"PBEsol": -0.47, "RPBE": 0.43}, "barrier_eV": {"PBEsol": 0.73, "RPBE": 0.74}, "top_over_the_element_eV": {"RPBE": 1.17}, "end_over_start_eV": {"PBEsol": -0.09, "RPBE": -0.29}, "log10_of_the_hop's_rate_per_s": {"100 °C": {"r²SCAN": 1.0, "PBEsol": 3.1, "RPBE": 2.9, "spread": 2.1}, "400 °C": {"r²SCAN": 6.6, "PBEsol": 7.7, "RPBE": 7.6, "spread": 1.1}}, "host_settled_by_eV": {"r²SCAN": 0.27}, "in_r²SCAN": {"start's_distance_from_the_void_Å": 0.3, "at_the_start": {"neighbours": {"C": {"count": 2, "shortest_Å": 2.12, "mean_Å": 2.27}, "N": {"count": 4, "shortest_Å": 2.01, "mean_Å": 2.12}, "Ti": {"count": 7, "shortest_Å": 2.66, "mean_Å": 2.89}}, "charge_e": 1.43, "volume_Å³": 14.0, "moment_μB": 0.0, "atoms_near": "N -0.55 -1.65 -1.01; N 0.05 2.05 -0.39; C 1.79 -0.67 0.92; N -2.04 0.08 0.60; N 0.08 1.16 1.95; C 2.09 -1.19 -0.33; Ti -1.60 -1.84 1.07; Ti 1.70 1.87 0.99; Ti -1.61 2.07 0.71; Ti 0.53 -0.62 2.66; Ti 1.22 -1.61 -2.23; Ti 1.22 2.02 -1.98; Ti -1.44 -0.75 -2.87; N 2.79 1.65 -0.73; C 2.60 -0.69 2.04; C -1.04 1.30 -2.97; N -1.37 -1.16 3.07"}, "host_atoms_displaced_over_1_Å_at_the_start": {}, "rise_in_the_cell's_pressure_on_insertion_GPa": 0.25, "estimated_change_at_a_relaxed_volume_eV": {"solution_energy": 0.0, "barrier": 0.0}, "at_the_top": {"neighbours": {"C": {"count": 2, "shortest_Å": 2.08, "mean_Å": 2.44}, "N": {"count": 3, "shortest_Å": 2.01, "mean_Å": 2.03}, "Ti": {"count": 8, "shortest_Å": 2.68, "mean_Å": 2.99}}, "charge_e": 1.5, "volume_Å³": 13.6, "moment_μB": 0.0}, "moving_most_across_the_top": "the guest", "at_the_end": {"neighbours": {"C": {"count": 1, "shortest_Å": 2.09, "mean_Å": 2.09}, "N": {"count": 4, "shortest_Å": 1.83, "mean_Å": 2.0}, "Ti": {"count": 7, "shortest_Å": 2.57, "mean_Å": 3.1}}, "charge_e": 2.07, "volume_Å³": 11.5, "moment_μB": 0.0}, "jump_Å": 2.62, "neighbours_left_behind": 7, "other_atoms_that_moved_over_1_Å": ["Ti 1.4"], "band": [[0.0, 0.0], [0.1, 0.13], [0.4, 0.22], [0.9, 0.84], [1.4, 0.16], [1.5, 0.1], [1.7, 0.04], [1.8, 0.22], [1.9, -0.09], [2.4, 0.21], [2.6, -0.01]], "band's_warnings": ["neb_end_point"], "other_bands'_tops_eV": ["0.84", "2.86 (unfinished)", "3.15 (unfinished)"], "moved_with_spin": false, "rise_in_the_cell's_pressure_from_start_to_top_GPa": 0.08}}, {"cell": 2, "solution_energy_eV": {"r²SCAN": 1.09, "PBEsol": 0.13, "RPBE": 1.33}, "barrier_eV": {"PBEsol": 2.33, "RPBE": 1.81}, "top_over_the_element_eV": {"PBEsol": 2.46, "RPBE": 3.14}, "end_over_start_eV": {"PBEsol": 1.35, "RPBE": 0.95}, "log10_of_the_hop's_rate_per_s": {"100 °C": {"r²SCAN": -16.8, "PBEsol": -18.6, "RPBE": -11.5, "spread": 7.1}, "400 °C": {"r²SCAN": -3.3, "PBEsol": -4.3, "RPBE": -0.4, "spread": 3.9}}, "in_r²SCAN": {"start's_distance_from_the_void_Å": 0.6, "at_the_start": {"neighbours": {"N": {"count": 5, "shortest_Å": 2.1, "mean_Å": 2.19}, "Ti": {"count": 10, "shortest_Å": 2.56, "mean_Å": 3.16}}, "charge_e": 1.28, "volume_Å³": 15.7, "moment_μB": 0.0, "atoms_near": "N 1.48 1.38 -0.56; N -0.95 1.02 1.58; N -1.28 1.57 -0.84; N 1.02 -1.11 -1.69; N 1.85 -0.47 1.23; Ti 0.12 2.48 0.64; Ti 0.67 0.38 2.63; N -2.09 -1.68 0.76; Ti 2.72 -0.72 -0.52; C 1.43 2.16 -1.70; Ti -2.85 0.28 -1.24; Ti -2.34 -0.27 2.16; Ti -0.45 -1.10 -3.00; Ti 0.75 -3.07 -0.96; Ti 1.71 -2.36 1.85; Ti -0.61 2.10 -2.70; N 1.91 2.11 2.02; C -3.29 -1.15 0.29"}, "host_atoms_displaced_over_1_Å_at_the_start": {}, "rise_in_the_cell's_pressure_on_insertion_GPa": -1.24, "estimated_change_at_a_relaxed_volume_eV": {"solution_energy": -0.04, "barrier": 0.0}, "at_the_top": {"neighbours": {"C": {"count": 1, "shortest_Å": 2.27, "mean_Å": 2.27}, "N": {"count": 4, "shortest_Å": 1.87, "mean_Å": 2.12}, "Ti": {"count": 9, "shortest_Å": 2.49, "mean_Å": 3.2}}, "charge_e": 1.48, "volume_Å³": 16.3, "moment_μB": 0.0, "atoms_near": "N -1.60 -0.02 -0.96; N 1.81 -0.45 -0.59; N -0.85 -0.31 1.74; C 1.49 0.42 -1.66; Ti 0.42 1.45 1.99; N 1.14 2.44 0.24; Ti -0.68 0.49 -2.73; Ti 2.77 1.22 0.34; Ti 0.81 -1.36 2.61; N 2.15 0.47 2.16; Ti -2.90 1.37 -0.22; N -1.27 2.44 1.85; Ti 1.04 2.62 -1.85; N 2.16 -2.20 1.45; Ti -3.03 -1.37 -1.23"}, "moving_most_across_the_top": "the guest", "at_the_end": {"neighbours": {"C": {"count": 1, "shortest_Å": 2.13, "mean_Å": 2.13}, "N": {"count": 4, "shortest_Å": 1.92, "mean_Å": 2.02}, "Ti": {"count": 7, "shortest_Å": 2.55, "mean_Å": 2.97}}, "charge_e": 1.57, "volume_Å³": 13.4, "moment_μB": 0.0}, "jump_Å": 2.14, "neighbours_left_behind": 9, "other_atoms_that_moved_over_1_Å": ["Ti 1.7"], "band": [[0.0, 0.0], [0.1, 0.1], [0.3, 0.28], [0.6, 0.69], [0.8, 1.0], [0.9, 1.35], [1.1, 1.73], [1.6, 2.17], [2.0, 1.43], [2.1, 1.35], [2.1, 1.3]], "other_bands'_tops_eV": ["2.17", "2.33", "2.33 (unfinished)", "2.45 (unfinished)", "4.12 (unfinished)"], "moved_with_spin": false, "rise_in_the_cell's_pressure_from_start_to_top_GPa": 2.49}}, {"cell": 2, "solution_energy_eV": {"r²SCAN": 0.12, "PBEsol": -0.34, "RPBE": 0.29}, "barrier_eV": {"r²SCAN": 2.05, "PBEsol": 2.05, "RPBE": 1.79}, "top_over_the_element_eV": {"r²SCAN": 2.17, "PBEsol": 1.71, "RPBE": 2.08}, "end_over_start_eV": {"r²SCAN": 1.44, "PBEsol": 1.36, "RPBE": 1.15}, "log10_of_the_hop's_rate_per_s": {"100 °C": {"r²SCAN": -14.8, "PBEsol": -14.8, "RPBE": -11.3, "spread": 3.5}, "400 °C": {"r²SCAN": -2.2, "PBEsol": -2.2, "RPBE": -0.3, "spread": 1.9}}, "in_r²SCAN": {"start's_distance_from_the_void_Å": 4.3, "at_the_start": {"neighbours": {"C": {"count": 3, "shortest_Å": 2.29, "mean_Å": 2.31}, "N": {"count": 4, "shortest_Å": 2.06, "mean_Å": 2.16}, "Ti": {"count": 8, "shortest_Å": 2.83, "mean_Å": 3.13}}, "charge_e": 1.58, "volume_Å³": 13.9, "moment_μB": 0.0}, "host_atoms_displaced_over_1_Å_at_the_start": {}, "rise_in_the_cell's_pressure_on_insertion_GPa": 0.98, "estimated_change_at_a_relaxed_volume_eV": {"solution_energy": -0.03, "barrier": -0.08}, "at_the_top": {"neighbours": {"N": {"count": 4, "shortest_Å": 1.87, "mean_Å": 2.0}, "Ti": {"count": 7, "shortest_Å": 2.58, "mean_Å": 2.99}}, "charge_e": 1.42, "volume_Å³": 13.9, "moment_μB": 0.0, "atoms_near": "N -0.39 0.98 1.55; N -0.16 -1.79 -0.92; N 1.87 0.81 -0.12; N -0.55 1.04 -1.70; Ti 2.16 -1.27 0.62; Ti -0.74 2.50 0.08; Ti 0.19 -0.72 -2.70; Ti -0.36 -0.62 2.76; Ti -0.59 -2.71 0.71; C 2.13 1.94 -1.06; N -3.05 -0.08 0.59; C -2.92 1.21 0.73; N 0.95 -2.27 2.14; N 2.44 -1.57 -1.50; N -1.64 -2.10 2.33; Ti 3.04 0.36 -1.85"}, "moving_most_across_the_top": "N, 2.0 Å from the guest", "at_the_end": {"neighbours": {"C": {"count": 1, "shortest_Å": 2.14, "mean_Å": 2.14}, "N": {"count": 5, "shortest_Å": 1.91, "mean_Å": 2.14}, "Ti": {"count": 9, "shortest_Å": 2.58, "mean_Å": 3.06}}, "charge_e": 1.56, "volume_Å³": 12.7, "moment_μB": 0.0}, "jump_Å": 2.35, "neighbours_left_behind": 9, "other_atoms_that_moved_over_1_Å": [], "band": [[0.0, 0.0], [0.3, 0.26], [0.8, 0.61], [0.8, 0.8], [1.0, 0.91], [1.3, 1.42], [1.8, 2.06], [2.0, 2.15], [2.1, 2.07], [2.3, 1.79], [2.4, 1.51]], "other_bands'_tops_eV": ["2.15", "2.33 (to no well)", "2.33 (unfinished)", "2.34 (unfinished)", "2.70 (unfinished)"], "moved_with_spin": false, "rise_in_the_cell's_pressure_from_start_to_top_GPa": 1.02}}, {"cell": 3, "solution_energy_eV": {"r²SCAN": 1.59, "PBEsol": 1.08, "RPBE": 1.52}, "barrier_eV": {"r²SCAN": 0.72, "PBEsol": 0.63, "RPBE": 0.81}, "top_over_the_element_eV": {"r²SCAN": 2.3, "PBEsol": 1.72, "RPBE": 2.32}, "end_over_start_eV": {"r²SCAN": -0.32, "PBEsol": -0.66, "RPBE": -0.39}, "log10_of_the_hop's_rate_per_s": {"100 °C": {"r²SCAN": 3.2, "PBEsol": 4.3, "RPBE": 2.0, "spread": 2.3}, "400 °C": {"r²SCAN": 7.8, "PBEsol": 8.4, "RPBE": 7.1, "spread": 1.3}}, "in_r²SCAN": {"start's_distance_from_the_void_Å": 0.5, "at_the_start": {"neighbours": {"C": {"count": 1, "shortest_Å": 2.21, "mean_Å": 2.21}, "N": {"count": 4, "shortest_Å": 2.11, "mean_Å": 2.15}, "Ti": {"count": 8, "shortest_Å": 2.74, "mean_Å": 2.92}}, "charge_e": 0.88, "volume_Å³": 17.0, "moment_μB": 0.0, "cell's_moment_μB": 0.7}, "host_atoms_displaced_over_1_Å_at_the_start": {}, "rise_in_the_cell's_pressure_on_insertion_GPa": 1.34, "estimated_change_at_a_relaxed_volume_eV": {"solution_energy": -0.04, "barrier": 0.03}, "at_the_top": {"neighbours": {"C": {"count": 1, "shortest_Å": 2.08, "mean_Å": 2.08}, "N": {"count": 4, "shortest_Å": 2.07, "mean_Å": 2.16}, "Ti": {"count": 9, "shortest_Å": 2.69, "mean_Å": 3.1}}, "charge_e": 1.11, "volume_Å³": 16.2, "moment_μB": 0.0, "atoms_near": "N -0.63 -1.48 -1.30; N -0.75 -1.21 1.51; C 1.94 0.65 -0.39; N -1.85 1.04 0.56; N 1.44 0.62 -1.68; Ti -0.69 1.39 2.20; Ti -0.04 -2.78 0.21; Ti -2.77 -0.20 -0.70; Ti 1.19 -1.28 -2.32; Ti 1.00 -1.01 2.55; Ti -1.56 2.76 -0.51; Ti 2.96 -1.51 0.58; N -0.38 3.11 1.27; N -0.05 2.97 -1.71; N 1.66 -2.76 1.34; Ti 1.79 2.83 -1.03; N 2.82 -0.18 2.17; N 2.50 -2.27 -1.23"}, "moving_most_across_the_top": "Ti, 2.9 Å from the guest", "at_the_end": {"neighbours": {"N": {"count": 5, "shortest_Å": 1.96, "mean_Å": 2.09}, "Ti": {"count": 9, "shortest_Å": 2.57, "mean_Å": 3.11}}, "charge_e": 1.67, "volume_Å³": 13.5, "moment_μB": 0.0}, "jump_Å": 2.86, "neighbours_left_behind": 8, "other_atoms_that_moved_over_1_Å": ["Ti 2.3"], "band": [[0.0, 0.0], [0.3, 0.16], [0.6, 0.3], [0.9, 0.8], [1.0, 0.2], [1.4, 0.48], [1.6, 0.32], [1.9, 0.39], [2.5, 0.62], [2.8, 0.12], [2.9, -0.34]], "other_bands'_tops_eV": ["1.77 (unfinished)", "1.86 (unfinished)", "2.13 (unfinished)", "2.21 (unfinished)"], "moved_with_spin": false, "rise_in_the_cell's_pressure_from_start_to_top_GPa": -0.65}}, {"cell": 3, "solution_energy_eV": {"r²SCAN": 2.28, "PBEsol": 1.66, "RPBE": 2.18}, "barrier_eV": {"r²SCAN": 0.98, "PBEsol": 0.85, "RPBE": 1.0}, "top_over_the_element_eV": {"r²SCAN": 3.26, "PBEsol": 2.51, "RPBE": 3.19}, "end_over_start_eV": {"r²SCAN": 0.75, "PBEsol": 0.56, "RPBE": 0.75}, "log10_of_the_hop's_rate_per_s": {"100 °C": {"r²SCAN": -0.3, "PBEsol": 1.5, "RPBE": -0.7, "spread": 2.2}, "400 °C": {"r²SCAN": 5.8, "PBEsol": 6.8, "RPBE": 5.6, "spread": 1.2}}, "in_r²SCAN": {"start's_distance_from_the_void_Å": 0.7, "at_the_start": {"neighbours": {"C": {"count": 1, "shortest_Å": 2.64, "mean_Å": 2.64}, "N": {"count": 5, "shortest_Å": 2.1, "mean_Å": 2.17}, "Ti": {"count": 7, "shortest_Å": 2.57, "mean_Å": 2.83}}, "charge_e": 1.04, "volume_Å³": 15.4, "moment_μB": 0.0, "atoms_near": "N 0.72 -0.28 -1.95; N 1.76 1.20 0.10; N -1.03 -1.88 -0.12; N -1.48 -0.47 1.55; N -0.71 2.09 -0.49; Ti -2.14 1.24 0.70; C -1.80 -1.67 0.97; Ti -1.17 -1.35 -2.10; Ti 0.55 2.37 1.33; Ti 2.57 -0.25 -1.07; Ti 0.61 2.04 -1.87; Ti -0.21 -0.25 3.00; Ti 2.43 0.17 1.84; C -2.87 0.20 -1.18; N 2.91 -1.41 0.55; N 1.07 1.21 2.97; N -3.50 -0.23 -0.08; N -1.34 2.58 2.04"}, "host_atoms_displaced_over_1_Å_at_the_start": {}, "rise_in_the_cell's_pressure_on_insertion_GPa": 1.35, "estimated_change_at_a_relaxed_volume_eV": {"solution_energy": -0.04, "barrier": 0.03}, "at_the_top": {"neighbours": {"N": {"count": 5, "shortest_Å": 2.1, "mean_Å": 2.26}, "Ti": {"count": 8, "shortest_Å": 2.51, "mean_Å": 2.9}}, "charge_e": 0.81, "volume_Å³": 16.7, "moment_μB": 0.0}, "moving_most_across_the_top": "the guest", "at_the_end": {"neighbours": {"N": {"count": 5, "shortest_Å": 2.03, "mean_Å": 2.16}, "Ti": {"count": 8, "shortest_Å": 2.6, "mean_Å": 2.92}}, "charge_e": 0.96, "volume_Å³": 16.3, "moment_μB": 0.0}, "jump_Å": 1.89, "neighbours_left_behind": 8, "other_atoms_that_moved_over_1_Å": [], "band": [[0.0, 0.0], [0.3, 0.17], [0.4, 0.17], [0.8, 0.59], [1.0, 0.36], [1.1, 0.4], [1.6, 0.98], [1.8, 0.81], [1.9, 0.72]], "other_bands'_tops_eV": ["1.38", "1.31 (unfinished)", "1.99 (unfinished)", "2.13 (unfinished)"], "moved_with_spin": false, "rise_in_the_cell's_pressure_from_start_to_top_GPa": -0.52}}], "run_times": ["a search for paths on the learned potential PET-MAD-S 1.6 (121 atoms): 4,551 s on 16 vCPUs (AMD EPYC).", "r²SCAN relaxations and elastic bands in our DFT code, for a guest in a void, 12 runs (121 atoms): 36 to 139 s each on one H200.", "searches for saddles and their ends with a learned potential, and not DFT, 6 runs (121 atoms): 130 to 211 s each on one shared H100.", "searches for lower electronic states, and single points in r²SCAN, PBEsol and RPBE, in our DFT code, 11 runs (120 to 121 atoms): 24 to 102 s each on one H200.", "r²SCAN relaxation of an element's crystal in our DFT code (1 atoms): 9 s on 8 vCPUs (AMD EPYC).", "PBEsol relaxation of an element's crystal in our DFT code (1 atoms): 7 s on 8 vCPUs (AMD EPYC).", "RPBE relaxation of an element's crystal in our DFT code (1 atoms): 8 s on 8 vCPUs (AMD EPYC)."]}